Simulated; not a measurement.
{"formula": "Ru3IrO8", "space_group": "Immm", "property": "relaxed structure and formation energy", "method": {"name": "r²SCAN", "program": "our DFT code", "known_error": "On oxides and halides in our tests, it missed measured formation enthalpies by 0.07 eV per atom and volumes by 1% on average. Its competing phases and elements may have used one too. Put on one zero, their energies agreed within 0.13 meV per atom in nine of ten, but about one magnetic run in fifty ended in another state."}, "notes": ["A learned potential took the relaxation's first steps, and DFT finished it. No distortion of lower symmetry was looked for, except any that an order of spins or orbitals brings, so the crystal may be unstable against one.", "The values with spin–orbit coupling rest on a further run, with no atom moved and the spins started along c. All the others leave it out. In our tests on six compounds, our DFT code and VASP differed by 0.01 eV per atom on average in the coupling's effect on the formation energy.", "The hull is built from a list of measured and predicted phases of these elements, in the same method. Most of those were relaxed by a learned potential and then loosely by DFT, which in a few left the potential's cell as it was.", "In our tests the cohesive energies of 22 transition metals missed by 0.4 eV per atom on average, and a compound carries its elements' errors in proportion.", "The states at the Fermi level are averaged over about 0.1 eV.", "A label such as Ru1 counts that element's sites, in the structure's order.", "The formation energy is relative to hcp Ru, fcc Ir and O₂ molecules.", "Our list of phases has no other structure of this formula, so none was compared.", "Without a U, r²SCAN can turn an insulating oxide or halide with moments into a metal.", "The magnetic orders were compared without spin–orbit coupling, which is strong on Ru, and can change which is lowest.", "r²SCAN can give a metal moments that are too large, or that the real one lacks, and can choose the wrong order."], "values": {"formation_energy_eV_per_atom": -1.139, "energy_above_hull_meV_per_atom": 0, "cohesive_energy_eV_per_atom": 5.2, "band_gap_eV": 0.0, "states_at_fermi_level_per_eV_per_atom": 0.39, "unenhanced_sommerfeld_coefficient_mJ_per_K2_per_mol_of_atoms": 0.92, "density_g_per_cm3": 8.22, "volume_Å3_per_atom": 10.5, "magnetic_order": "ferrimagnetic", "kind_of_order_is_decided_in_this_method": true, "net_moment_μB_per_formula_unit": 0.5, "formation_energy_with_spin_orbit_eV_per_atom": -1.149, "band_gap_with_spin_orbit_eV": 0.0, "states_at_fermi_level_with_spin_orbit_per_eV_per_atom": 0.4, "dimensions_of_bonding": 3, "is_polar": false, "nearest_neighbours_Å": {"Ir–O": 1.94, "Ru–O": 1.94}, "neighbours": {"Ru1": "6 O (2 at 1.94 and 4 at 1.99 Å) [RuO₆ octahedron, angles 77 to 103°]", "Ru2": "6 O (2 at 1.94 and 4 at 1.99 Å) [RuO₆ octahedron, angles 76 to 104°]", "Ir": "6 O (2 at 1.94 and 4 at 1.99 Å) [IrO₆ octahedron, angles 76 to 104°]", "O1": "3 Ru (1 at 1.94 and 2 at 1.99 Å)", "O2": "1 Ir at 1.94 Å and 2 Ru at 1.99 Å", "O3": "2 Ru at 1.94 and 1.99 Å and 1 Ir at 1.99 Å"}, "shortest_distances_of_other_pairs_Å": {"Ru–Ru": 3.12, "Ru–Ir": 3.13}, "lowest_mixture_of_other_formulas": [{"formula": "Ru2IrO6", "space_group": "P4_2/mnm", "share_of_atoms": 0.75, "formation_energy_eV_per_atom": -1.121, "structure_is_from": "our own calculations"}, {"formula": "RuO2", "space_group": "P4_2/mnm", "share_of_atoms": 0.25, "formation_energy_eV_per_atom": -1.193, "structure_is_from": "the Materials Project"}], "energy_above_that_mixture_meV_per_atom": 0}, "structure": {"cell": {"a": 6.259, "b": 6.347, "c": 6.341}, "sites": [["Ru", "2a", 0, 0, 0], ["Ru", "4f", 0.2507, 0.5, 0], ["Ir", "2b", 0, 0.5, 0.5], ["O", "4i", 0, 0, 0.3058], ["O", "4j", 0.5, 0, 0.3061], ["O", "8n", 0.2496, 0.1941, 0]], "relaxed_in": "r²SCAN", "before_relaxation": {"source": "an ordered model of a disordered alloy, made by putting other elements into a structure from the Materials Project or the Crystallography Open Database and relaxing it with the learned potential PET-OMat", "space_group": "Immm", "cell": {"a": 6.308, "b": 6.381, "c": 6.382}, "sites": [["Ru", "2a", 0, 0, 0], ["Ru", "4f", 0.251, 0.5, 0], ["Ir", "2b", 0, 0.5, 0.5], ["O", "4i", 0, 0, 0.3069], ["O", "4j", 0.5, 0, 0.3094], ["O", "8n", 0.249, 0.1938, 0]]}}, "run_times": {"relaxation_and_ground_state": ["The learned potential PET-MAD, first guess at the structure, which DFT may not use (12 atoms): 10 s on 4 vCPUs (AMD EPYC).", "Our DFT code, r²SCAN single point, 5 runs (12 atoms, spin-polarised): from 22 s (72 k-points) to 3.5 min (6×6×6 k-mesh, light settings) on 4 vCPUs, summing to 6.6 min.", "Our DFT code, r²SCAN relaxation, 4 runs (12 atoms): from 9 s (288 k-points, 5 steps) to 2.3 min (9×9×9 k-mesh, spin-polarised, 4 steps) on 4 vCPUs, summing to 3.5 min.", "Our DFT code, r²SCAN single point, 8 runs: from 5 s (12 atoms, 6×6×6 k-mesh, light settings) to 44 s (24 atoms, 108 k-points, spin-polarised, light settings) on 4 vCPUs, summing to 3.4 min.", "Our DFT code, r²SCAN single point with band energies (12 atoms, 9×9×9 k-mesh, bands at 280 k-points, spin-polarised): 4 s on one H100 GPU.", "Our DFT code, r²SCAN single point with density of states (12 atoms, 192 k-points, 1,536-point k-mesh for the density of states, spin-polarised): 26 s on 4 vCPUs (AMD EPYC 9R45).", "Our DFT code, r²SCAN+SOC single point with density of states (12 atoms, 192 k-points, 1,536-point k-mesh for the density of states): 2.9 min on 16 vCPUs (Intel Xeon).", "Together these used 1.7 vCPU-hours and 4 s of an H100."]}}